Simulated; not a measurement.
{"formula": "Y2ScCu3", "space_group": "P4/mmm", "property": "electric field gradients and quadrupole couplings", "method": {"name": "r²SCAN", "program": "dft", "known_error": "In our tests on 74 crystals, 83 quadrupole couplings of various elements lay typically 10% from the measured ones, and within 25% four times in five, though small ones can be far off."}, "caution": "Some of these results are doubtful; see the notes after them.", "structure": {"cell": {"a": 3.389, "c": 10.15}, "sites": [["Y", "2g", 0, 0, 0.3262], ["Sc", "1a", 0, 0, 0], ["Cu", "1d", 0.5, 0.5, 0.5], ["Cu", "2h", 0.5, 0.5, 0.1433]], "relaxed_in": "r²SCAN", "starting_structure": "a calculated one from the Alexandria database"}, "values": {"sites": null}, "ground_state": {"method": "r²SCAN", "program": "dft", "energy_above_hull_meV_per_atom": 26, "magnetic_order": "none"}, "notes_on_the_results": {"notes": ["The gradients are for atoms at rest. Vzz is the tensor's principal value of largest size, in 10²¹ V/m², and η its asymmetry. C_Q is the size of eQVzz/h, for ⁶³Cu, which has spin 3/2 and Q = −220 mb (Stone, IAEA, INDC(NDS)-0833, 2021). A site's number counts its element's sites in the structure's order. None is given as a value, since a gradient at Cu didn't settle.", "The gradient at Cu1 didn't settle, since its Vzz of about +0.32 changes by 0.11 on a coarser mesh of k-points.", "At Cu2, Vzz = −0.83 along c (towards a neighbouring Cu) and η = 0, so ⁶³Cu has C_Q = 4.40 MHz and its NQR line at 2.20 MHz.", "By Löwdin's projections, Cu2's d orbitals hold 9.70 electrons, and dxy + dx²−y² − (dxz + dyz)/2 − dz² is 0.00, with z along the axis of Vzz. These counts move charge from anions to cations, so they compare only between sites with like neighbours, and to about 0.03 electron. A positive imbalance makes Vzz more positive, but uneven p orbitals, which aren't counted, often outweigh it.", "Vzz at other sites: Y −1.94, Sc +1.64.", "At another element's site that isn't called unsure, a coarser mesh of k-points may change the gradient by up to a quarter, or by 0.04 × 10²¹ V/m² where it is small."]}, "run_times": {"this_property": ["r²SCAN single point with electric field gradients (6 atoms, 3,380 k-points): 13 s on 16 vCPUs (AMD EPYC).", "r²SCAN single point with electric field gradients (6 atoms, 1,568 k-points): 27 s on 4 vCPUs (AMD EPYC).", "r²SCAN single point (6 atoms, 726 k-points): 18 s on 4 vCPUs (AMD EPYC).", "Together these used 6.5 vCPU-minutes."]}}